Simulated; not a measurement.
{"formula": "Y2AgGa3", "space_group": "Fmmm", "property": "electric field gradients and quadrupole couplings", "method": {"name": "r²SCAN", "program": "dft", "known_error": "In our tests on 74 crystals, 83 quadrupole couplings of various elements lay typically 10% from the measured ones, and within 25% four times in five, though small ones can be far off."}, "notes": ["The gradients are for atoms at rest. Vzz is the tensor's principal value of largest size. A coupling is the size of eQVzz/h, for the isotope's tabulated quadrupole moment Q (Stone, IAEA, INDC(NDS)-0833, 2021). A site's number counts its element's sites in the structure's order."], "caution": "Some of these results are doubtful; see the notes after them.", "values": {"sites": {"Y1": {"Vzz_1e21_V_per_m2": -1.71, "asymmetry": 0.29}, "Y2": {"Vzz_1e21_V_per_m2": -1.48, "asymmetry": 0.24}, "Ag": {"Vzz_1e21_V_per_m2": 13.1, "asymmetry": 0.03}, "Ga1": {"Vzz_1e21_V_per_m2": 3.74, "asymmetry": 0.7, "Vzz_axis": "along a", "isotope": "69Ga", "quadrupole_coupling_size_MHz": 15.5, "highest_NQR_line_MHz": 8.36}, "Ga2": {"Vzz_1e21_V_per_m2": 6.02, "asymmetry": 0.45, "Vzz_axis": "along a", "isotope": "69Ga", "quadrupole_coupling_size_MHz": 24.9, "highest_NQR_line_MHz": 12.9}}}, "structure": {"cell": {"a": 7.438, "b": 8.808, "c": 15.277}, "sites": [["Y", "8f", 0.25, 0.25, 0.25], ["Y", "8g", 0.2448, 0, 0], ["Ag", "8i", 0, 0, 0.1678], ["Ga", "8i", 0, 0, 0.3362], ["Ga", "16m", 0, 0.2459, 0.4176]], "relaxed_in": "r²SCAN", "starting_structure": "a calculated one from the Alexandria database"}, "ground_state": {"method": "r²SCAN", "program": "dft", "energy_above_hull_meV_per_atom": 18, "magnetic_order": "none"}, "notes_on_the_results": {"notes": ["By Löwdin's projections, Ga1's p orbital along the axis of Vzz holds 0.90 electrons, and the two across it 0.85 each on average; Ga2's p orbital along the axis of Vzz holds 0.77 electrons, and the two across it 0.86 each on average. These counts move charge from anions to cations, so they compare only between sites with like neighbours, and to about 0.03 electron. In our tests an imbalance of under 0.2 electron followed the gradient poorly.", "At Y1, Y2 and Ag, a coarser mesh of k-points may change the gradient by up to a quarter, or by 0.04 × 10²¹ V/m² where it is small."]}, "run_times": {"this_property": ["r²SCAN single point with electric field gradients, 2 runs (12 atoms): 12 s (400 k-points) and 17 s (720 k-points) on 16 vCPUs (AMD EPYC).", "r²SCAN single point (12 atoms, 400 k-points): 13 s on 16 vCPUs (AMD EPYC).", "Together these used 11 vCPU-minutes."]}}